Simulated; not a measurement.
{"formula": "Zr2Ru3Si4", "space_group": "C2/c", "property": "orbital make-up of the electronic states", "method": {"name": "r²SCAN, with Löwdin's projections of the states", "program": "our DFT code", "known_error": "In our tests on 61 crystals, our DFT code and VASP agreed within 0.05 eV on a centre and 1 point on a share nine times in ten, but another choice of orbitals often changes a share by 10 to 60% of itself, and typically moves a centre by 0.1 eV, or by 0.3 for an early metal's d and 0.7 for a metal's p."}, "notes": ["Our DFT code projects the states on free atoms' orbitals, made orthogonal by Löwdin's method, and our own script averages over energy, so counts and shares are approximate.", "A shell's centre is the mean energy of the middle 80% of its filled states, over all its element's atoms, and its marks are the means around their 10% and 90% points. Its count includes its share of the bonds, so a formally empty shell has one too.", "Energies are from the Fermi level, and states are counted down to −12 eV, or −17 for Zr 4d and Si 3p. A shell may have gaps between its marks, so its centre is a mean and needn't be a level. Weight in a distant band can pull a mark far out, and the centre too.", "Densities of states are of both spins, and are converged to about 5%, except beside narrow peaks and in dips. Those at the Fermi level are averaged over about 0.1 eV, so beside a steep edge they take in its tail.", "The rest of the states lies in shells that aren't named, such as most elements' outer s, or in no orbital, as between the atoms. Most metals' empty p shells aren't projected on, so their neighbours' counts and shares take in part of that weight."], "values": {"filled_shells": {"Zr 4d": {"electrons_per_atom": 3.1, "centre_eV": -2.97, "lower_mark_eV": -7.2, "upper_mark_eV": -0.7}, "Ru 4d": {"electrons_per_atom": 7.5, "centre_eV": -3.29, "lower_mark_eV": -6.1, "upper_mark_eV": -1.2}, "Si 3p": {"electrons_per_atom": 2.7, "centre_eV": -4.48, "lower_mark_eV": -7.8, "upper_mark_eV": -1.8}}, "states_at_the_fermi_level_per_eV_per_atom": 0.31, "mean_states_per_eV_per_atom_in_ranges_from_the_fermi_level": {"−1.5 to 0 eV": 0.43, "−0.3 to 0 eV": 0.29, "0 to 0.3 eV": 0.46, "0 to 1.5 eV": 0.52}, "shares_at_the_fermi_level_percent": {"Ru 4d": 46, "Zr 4d": 36, "Si 3p": 12, "the rest": 6}, "states_at_the_fermi_level_per_eV_per_atom_of_its_element": {"Zr 4d": 0.5, "Ru 4d": 0.43, "Si 3p": 0.086}}, "structure": {"cell": {"a": 18.972, "b": 5.35, "c": 13.303, "beta": 127.75}, "sites": [["Zr", "8f", 0.0736, 0.127, 0.1485], ["Zr", "8f", 0.1666, 0.3732, 0.8627], ["Ru", "8f", 0.0213, 0.3905, 0.915], ["Ru", "8f", 0.1237, 0.1396, 0.4342], ["Ru", "8f", 0.2379, 0.0897, 0.7205], ["Si", "4e", 0, 0.3699, 0.25], ["Si", "4e", 0, 0.8795, 0.25], ["Si", "8f", 0.1132, 0.3598, 0.6051], ["Si", "8f", 0.1701, 0.2443, 0.065], ["Si", "8f", 0.2356, 0.1235, 0.3961]], "relaxed_in": "r²SCAN", "starting_structure": "a calculated one from the Materials Project"}, "ground_state": {"method": "r²SCAN", "program": "our DFT code", "energy_above_hull_meV_per_atom": 0, "magnetic_order": "none"}, "notes_on_the_results": {"notes": ["Within 1.5 eV of the Fermi level the density of states, per eV and atom and averaged over about 0.1 eV, is highest (0.66) at +0.35 eV. Within 1.5 eV of the Fermi level it is lowest (0.19) at −0.45 eV."]}, "run_times": {"this_property": ["Our DFT code, r²SCAN single point with density of states (36 atoms, 7×7×7 k-mesh, 13×13×13 k-mesh for the density of states): 10 min on 16 vCPUs (AMD EPYC)."]}}